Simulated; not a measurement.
{"formula": "Fr2K(CO3)2", "space_group": "C2/m", "property": "magnetic moments under pressure", "method": {"name": "r²SCAN, from cells of slightly less and more volume with the shape and atoms relaxed, at 0 K", "program": "dft", "known_error": "In our tests of r²SCAN on three strongly magnetic metals, the net moment's fall with pressure was within 12% of the measured one in two of them, but three times too small in YFe₂, and in 29 crystals whose d ln m/d ln V was 1 or more, another meta-GGA found no magnetic order in half, and typically differed by a factor of two in the rest."}, "notes": ["The values leave out spin–orbit coupling.", "The remaining notes are on the crystal's structure and ground state.", "Nearly all the compounds of Fr from which the hull is built are copies of like elements' compounds, so a missing competing phase is likelier than usual.", "Without a U, r²SCAN can turn an insulating oxide or halide with moments into a metal.", "r²SCAN can give a metal moments that are too large, or that the real one lacks, and can choose the wrong order."], "caution": "Some of these results are doubtful; see the notes after them.", "values": {"log_moment_slope_with_log_volume": null, "hydrostatic_bulk_modulus_GPa": null}, "structure": {"cell": {"a": 10.762, "b": 6.195, "c": 7.171, "beta": 120.01}, "sites": [["Fr", "4i", 0.2223, 0, 0.6696], ["K", "2a", 0, 0, 0], ["C", "4i", 0.412, 0, 0.2324], ["O", "4i", 0.2909, 0, 0.2261], ["O", "8j", 0.0283, 0.3209, 0.7671]], "relaxed_in": "r²SCAN", "starting_structure": "a guess, made by putting other elements into another crystal's structure, with its cell estimated from like compounds, by learned potentials and a fit to DFT's volumes"}, "ground_state": {"method": "r²SCAN", "program": "dft", "energy_above_hull_meV_per_atom": 11, "magnetic_order": "ferromagnetic", "kind_of_order_is_decided_in_this_method": false}, "notes_on_the_results": {"notes": ["Under pressure the cell has a strain that costs next to nothing, so no slope is given.", "Its elastic constants didn't settle whether the structure is mechanically stable, and these results are for it with its symmetry kept.", "The remaining notes are on the crystal's structure and ground state.", "The crystal's structure is within 0.1 Å of space group R-3m.", "The magnetic order is undecided, since a rougher run with opposed spins, which are slight within the atomic spheres, ended near or below parallel spins and wasn't followed up.", "The ground state's Fermi level lies less than 0.1 eV above a gap of about 0.6 eV, with 1 electron between them for every 11 atoms, and about 0.1 eV below a gap of about 4.5 eV, with 1 hole between them for every 11 atoms."]}, "run_times": {"this_property": ["r²SCAN relaxation in a fixed cell, 5 runs (11 atoms, 448 k-points, spin-polarised): from 57 s (1 step) to 7.8 min (15 steps) on 16 vCPUs, summing to 17 min."]}}